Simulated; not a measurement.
{"formula": "MgV2Rh3Sb3", "space_group": "Cc", "property": "Mössbauer parameters", "of": {"nucleus": "121Sb"}, "method": {"name": "r²SCAN", "program": "dft", "known_error": "In our tests its isomer shifts missed 16 measured ones by 0.5 mm/s on average, and its quadrupole couplings missed 83 measured ones of various elements, three of them Sb's, by 10% in the median."}, "notes": ["The parameters are for atoms at rest. Velocities are for the γ ray of 37.13 keV. The coupling is eQVzz, for the ground level's tabulated quadrupole moment Q of −543 mb (Stone, IAEA, INDC(NDS)-0833, 2021). A site's number counts its element's sites in the structure's order.", "The isomer shift is against InSb, from the density at the nucleus by a straight line that is fitted to the measured shifts of 16 sites. In our tests that line put InSb itself at +0.47 mm/s, and not at zero. How well it ranks similar crystals hasn't been tested.", "Spin–orbit coupling is left out, which can move the gradients at and beside Sb. In our tests it moved some heavy elements' by next to nothing, and Bi's in Bi₂Se₃ by over half."], "caution": "The crystal's structure or ground state is in some doubt; see the notes after the results.", "structure": {"cell": {"a": 7.439, "b": 12.838, "c": 7.46, "beta": 109.75}, "sites": [["Mg", "4a", 0, 0.0848, 0], ["V", "4a", 0.0016, 0.2507, 0.5075], ["V", "4a", 0.0066, 0.4163, 0.0076], ["Rh", "4a", 0.3617, 0.4041, 0.1123], ["Rh", "4a", 0.3724, 0.2395, 0.64], ["Rh", "4a", 0.3972, 0.0838, 0.1394], ["Sb", "4a", 0.2462, 0.0777, 0.7602], ["Sb", "4a", 0.2499, 0.2453, 0.2625], ["Sb", "4a", 0.2622, 0.4187, 0.7458]], "relaxed_in": "r²SCAN", "starting_structure": "a calculated one from the Open Quantum Materials Database"}, "values": {"sites": {"Sb1": {"isomer_shift_mm_per_s": 2.37, "quadrupole_coupling_mm_per_s": 1.03, "Vzz_1e21_V_per_m2": -2.36, "asymmetry": 0.3, "Vzz_axis": "at 86° to its shortest bond (to Rh)"}, "Sb2": {"isomer_shift_mm_per_s": 2.49, "quadrupole_coupling_mm_per_s": -1.37, "Vzz_1e21_V_per_m2": 3.12, "asymmetry": 0.43, "Vzz_axis": "at 64° to its shortest bond (to Rh)"}, "Sb3": {"isomer_shift_mm_per_s": 2.46, "quadrupole_coupling_mm_per_s": 1.42, "Vzz_1e21_V_per_m2": -3.24, "asymmetry": 0.73, "Vzz_axis": "at 81° to its shortest bond (to Rh)"}}, "mean_isomer_shift_mm_per_s": 2.44}, "ground_state": {"method": "r²SCAN", "program": "dft", "energy_above_hull_meV_per_atom": 0, "magnetic_order": "none"}, "notes_on_the_results": {"notes": ["By Löwdin's projections, Sb1's valence shell holds 1.59 s and 3.79 p electrons, of which the p orbital along the axis of Vzz holds 1.28 electrons, and the two across it 1.26 each on average; Sb2's valence shell holds 1.58 s and 3.79 p electrons, of which the p orbital along the axis of Vzz holds 1.29 electrons, and the two across it 1.25 each on average; Sb3's valence shell holds 1.58 s and 3.78 p electrons, of which the p orbital along the axis of Vzz holds 1.27 electrons, and the two across it 1.25 each on average. These counts move charge from anions to cations, so they compare only between sites with like neighbours, and to about 0.03 electron. In our tests an imbalance of under 0.2 electron followed the gradient poorly. In a few test crystals an s electron was worth about −19 mm/s of shift, and a p electron +1.", "The remaining notes are on the crystal's structure and ground state.", "Without spin–orbit coupling, a narrow gap in r²SCAN of a compound of Sb, Te, Hg or Tl can be too wide as well as too narrow."]}, "run_times": {"this_property": ["r²SCAN single point with electric field gradients (18 atoms, 5×5×5 k-mesh): 29 s on 16 vCPUs (Intel Xeon).", "r²SCAN single point (18 atoms, 5×5×5 k-mesh): 29 s on 16 vCPUs (AMD EPYC).", "Together these used 15 vCPU-minutes."]}}